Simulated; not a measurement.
{"formula": "Ba4PtSBr2", "space_group": "P2/m", "property": "magnetic ground state among collinear orders", "method": {"name": "r²SCAN+rVV10", "program": "dft", "known_error": "On metals with no moment on V to Ni or in an f shell in our tests, it told rightly whether a magnet has a net moment or is an antiferromagnet in 4 of 7, gave moments to 7 of 18 that have no magnetic order, and made weak magnets' moments several times too large. Its competing phases and elements may have used any of our builds. Put on one zero, their energies agreed within 0.13 meV per atom in nine of ten, but about one magnetic run in fifty ended in another state."}, "notes": ["The moments are spins alone, and a site's is that within a sphere whose radius is about 0.4 of its atom's shortest bond.", "A label such as Ba1 counts that element's sites, in the structure's order.", "The values with spin–orbit coupling rest on a further run, with no atom moved and the spins started along c. All the others leave it out.", "The polarisation is averaged over about 0.1 eV."], "caution": "Some of these results are doubtful; see the notes after them.", "structure": {"cell": {"a": 8.07, "b": 4.475, "c": 8.29, "beta": 108.5}, "sites": [["Ba", "2m", 0.2592, 0, 0.7793], ["Ba", "2n", 0.2276, 0.5, 0.2111], ["Pt", "1a", 0, 0, 0], ["S", "1e", 0.5, 0.5, 0], ["Br", "1f", 0, 0.5, 0.5], ["Br", "1g", 0.5, 0, 0.5]], "relaxed_in": "r²SCAN+rVV10", "starting_structure": "a calculated one from the Alexandria database"}, "values": {"magnetic_order": "ferromagnetic", "kind_of_order_is_decided_in_this_method": false, "net_moment_μB_per_formula_unit": 1.63, "magnetisation_T": 0.067, "site_moments_μB": {"Ba1": 0.07, "Ba2": 0.1}, "spin_polarisation_at_fermi_level_percent": 44, "with_spin_orbit": {"net_spin_moment_μB_per_formula_unit": 1.43}, "without_it_on_the_same_k_points": {"net_spin_moment_μB_per_formula_unit": 1.51}, "list_of_orders": [{"order": "parallel spins", "energy_meV_per_magnetic_atom": 0}, {"order": "parallel spins with another filling of the orbitals", "energy_meV_per_magnetic_atom": 11.4}, {"order": "no moments", "energy_meV_per_magnetic_atom": 24}]}, "ground_state": {"method": "r²SCAN+rVV10", "program": "dft", "energy_above_hull_meV_per_atom": 31}, "notes_on_the_results": {"notes": ["By their coarse meshes of k-points, the list's energies can be several meV off.", "The magnetic order is undecided, since the lowest states are too close to rank with confidence. One of them has no moments, and the values are for another. DFT often gives a metal weak moments that the real one lacks, so this one's may not be real.", "This is the lowest state found from seven collinear starts. The list's distances and energies, per Ba, are from rougher runs with fewer k-points, on the structure relaxed from parallel spins. With the two compared states relaxed and with the full k-points, the best other state lies 2.9 meV per Ba higher. Most of the moment lies outside the spheres of the atoms that count as magnetic, so these energies aren't couplings between those atoms' spins.", "It isn't a half-metal: the minority spin has a gap of 2.44 eV, but the Fermi level lies 0.28 eV above it."]}}